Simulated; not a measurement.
{"formula": "Li4Cu3AcF12", "space_group": "Im-3", "property": "relaxed structure and formation energy", "method": {"name": "r²SCAN+U (U = 3 eV on Cu)", "program": "dft", "known_error": "On oxides, oxysalts and halides of mono- and divalent Cu in our tests, each left out of the fit of its elements' energies, it missed measured formation enthalpies by 0.02 eV per atom on average."}, "notes": ["A learned potential took the relaxation's first steps, and DFT finished it. No distortion of lower symmetry was looked for, except any that an order of spins or orbitals brings, so the crystal may be unstable against one.", "The values with spin–orbit coupling rest on a further run, with no atom moved and the spins started along c. All the others leave it out.", "The hull is built from a list of measured and predicted phases of these elements, in the same method. Most of those were relaxed by a learned potential and then loosely by DFT, which in a few left the potential's cell as it was.", "The energies of the metals with a U, and of O₂, F₂ and Cl₂, each have a shift that is fitted to measured formation enthalpies.", "The states at the Fermi level are averaged over about 0.1 eV.", "The formation energy is relative to bcc Li, Cu's fitted energy, fcc Ac and F₂'s fitted energy.", "Our list of phases has no other structure of this formula, so none was compared.", "Actinium has no stable isotope, so this crystal is radioactive.", "r²SCAN+U can choose the wrong magnetic order, or give one to a crystal that really has none."], "caution": "Some of these results are doubtful; see the notes after them.", "structure": {"cell": {"a": 7.504}, "sites": [["Li", "8c", 0.25, 0.25, 0.25], ["Cu", "6b", 0, 0.5, 0.5], ["Ac", "2a", 0, 0, 0], ["F", "24g", 0, 0.1755, 0.3033]], "relaxed_in": "r²SCAN+U (U = 3 eV on Cu)", "before_relaxation": {"source": "a calculated one from the Alexandria database", "space_group": "Im-3", "cell": {"a": 7.63}, "sites": [["Li", "8c", 0.25, 0.25, 0.25], ["Cu", "6b", 0, 0.5, 0.5], ["Ac", "2a", 0, 0, 0], ["F", "24g", 0, 0.1719, 0.3024]]}}, "values": {"formation_energy_eV_per_atom": -2.857, "energy_above_hull_meV_per_atom": 39, "band_gap_eV": 0.0, "states_at_fermi_level_per_eV_per_atom": 0.76, "unenhanced_sommerfeld_coefficient_mJ_per_K2_per_mol_of_atoms": 1.8, "density_g_per_cm3": 5.29, "volume_Å3_per_atom": 10.56, "magnetic_order": "ferromagnetic", "kind_of_order_is_decided_in_this_method": false, "net_moment_μB_per_formula_unit": 2.0, "formation_energy_with_spin_orbit_eV_per_atom": -2.855, "band_gap_with_spin_orbit_eV": 0.0, "states_at_fermi_level_with_spin_orbit_per_eV_per_atom": 0.76, "dimensions_of_bonding": 3, "is_polar": false, "nearest_neighbours_Å": {"Cu–F": 1.98, "Li–F": 2.0, "Ac–F": 2.63}, "neighbours": {"Li": "6 F at 2.00 Å [LiF₆ octahedron]", "Cu": "4 F at 1.98 Å [CuF₄ square, angles 83 to 97°]", "Ac": "12 F at 2.63 Å [AcF₁₂ icosahedron]", "F": "1 Cu at 1.98 Å, 2 Li at 2.00 Å and 1 Ac at 2.63 Å"}, "shortest_distances_of_other_pairs_Å": {"Li–Cu": 3.25, "Li–Ac": 3.25, "Li–Li": 3.75, "Cu–Cu": 3.75, "Cu–Ac": 3.75}, "lowest_mixture_of_other_formulas": [{"formula": "LiF", "space_group": "Fm-3m", "share_of_atoms": 0.4, "formation_energy_eV_per_atom": -3.182, "structure_is_from": "the Materials Project"}, {"formula": "CuF2", "space_group": "P2_1/c", "share_of_atoms": 0.375, "formation_energy_eV_per_atom": -1.878, "structure_is_from": "the Materials Project"}, {"formula": "AcF3", "space_group": "P6_3cm", "share_of_atoms": 0.2, "formation_energy_eV_per_atom": -4.593, "structure_is_by_analogy": true}, {"formula": "Cu", "share_of_atoms": 0.025}], "energy_above_that_mixture_meV_per_atom": 39}, "notes_on_the_results": {"notes": ["Through its 6 F, Li shares faces with 2 Ac, and corners with 6 Li (Li–F–Li 140°) and 6 Cu. Through its 4 F, Cu shares edges with 2 Ac, and corners with 8 Li. Through its 12 F, Ac shares faces with 8 Li, and edges with 6 Cu.", "The lowest calculated mixture of competing phases rests on the fitted energy of Cu, with which that metal's compounds are usually off by 0.1 eV for each of its atoms, and seldom by over 0.3. Alloys and other metal-rich compounds of Cu are left out in r²SCAN+U, and one of them might lower the mixture.", "The magnetic order is undecided, since the lowest states are too close to rank with confidence.", "Occupations of the d shells' natural orbitals, out of 1 for each spin, with U = 3 eV on Cu: Cu, majority 1.00 × 3, 0.99 × 2 and minority 1.00 × 3, 0.98, 0.46.", "The electrons with a U may settle in several states, and this is the lowest that a search found in this cell.", "Any gap is under 0.05 eV. Its Fermi level lies less than 0.1 eV above a gap of about 2.9 eV, with 1 electron between them for every 20 atoms, and less than 0.1 eV below a gap of about 2.7 eV, with 2 holes between them for every 20 atoms. A functional without exact exchange, or a high symmetry, can spread out a carrier that the real crystal traps.", "The crystal comes out as a metal with its U, which suits insulators: a U favours moments, and an order of charges or orbitals that would open a gap can be missed."]}, "run_times": {"relaxation_and_ground_state": ["The learned potential PET-MAD, first guess at the structure, which DFT may not use (20 atoms): 11 s on 4 vCPUs (AMD EPYC).", "r²SCAN+U single point, 7 runs (20 atoms): from 15 s (5×5×5 k-mesh, light settings) to 47 s (6×6×6 k-mesh, spin-polarised, light settings) on 4 vCPUs (Intel Xeon), summing to 3.3 min.", "r²SCAN+U single point, 7 runs (spin-polarised): from 29 s (20 atoms, 5×5×5 k-mesh, light settings) to 3.3 min (40 atoms, 108 k-points, light settings) on 16 vCPUs, summing to 9.5 min.", "r²SCAN+U search for the lowest filling of the orbitals, 2 runs (20 atoms, 3×3×3 k-mesh, spin-polarised, light settings): 15 s to 1.7 min each on 4 vCPUs (Intel Xeon).", "r²SCAN+U relaxation, 4 runs (20 atoms, spin-polarised): from 75 s (6×6×6 k-mesh, 6 steps) to 12 min (500 k-points, 9 steps) on 16 vCPUs (Intel Xeon), summing to 29 min.", "r²SCAN+U single point with band energies, 2 runs (20 atoms, 8×8×8 k-mesh, spin-polarised): 19 s (bands at 64 k-points) and 34 s (bands at 16 k-points) on 16 vCPUs.", "r²SCAN+U single point with density of states (20 atoms, 5×5×5 k-mesh, 10×10×10 k-mesh for the density of states, spin-polarised): 35 s on 16 vCPUs (Intel Xeon).", "r²SCAN+U+SOC single point with density of states (20 atoms, 5×5×5 k-mesh, 10×10×10 k-mesh for the density of states): 10 min on 16 vCPUs (Intel Xeon).", "Together these used 14 vCPU-hours."]}}